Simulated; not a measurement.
{"material": "amorphous SiO₂/largely crystalline HfO₂ with an oxide layer of 75% Li and 25% Ga", "family": "dipole layers between amorphous silica and largely crystalline hafnia", "design": {"dopant": "Li", "codopant": "Ga", "share": 25}, "added_cations_1e14_per_cm2": {"Ga": 1.81, "Li": 5.44}, "method": "Learned potentials made this structure. NEP89 quenched the two films, and PET-MAD relaxed them, and then, with every mass set to 25 u, melted the middle of the stack at 5000 K, held it at 3200 K for 4.5 ps, cooled it to 1400 K in 9 ps and then to 100 K, and relaxed it. r²SCAN at 500 eV (PAW, Γ point, dipole correction) then relaxed it for up to 12 steps, towards 0.12 eV/Å. Atoms tagged 0 stayed where the potentials put them, and those tagged 2 moved as one body. The undoped stacks' and crystalline oxides' values were calculated beforehand in the DFT code, with the same PAW files. A threshold shift is the vacuum step of a blank, which is the same stack with a layer of HfO₂, less this stack's.", "check_against_measurements": "This method missed its check: for six elements, differences between mean shifts were 0.32 V off, where 0.25 was allowed and predicting no change gives 0.44. That supports a large change's direction, and not its size. The other quantities are unchecked. No measured shift was compared for Ga. No measured shift was compared for Li.", "limits": "There is no silicon channel, gate metal or fixed charge, and the layer was put at the interface by hand. The potentials have no explicit long-range electrostatics. PET-MAD's energies favour large dipoles more than r²SCAN's do, so it probably exaggerates differences between layers. The slab's free faces can set its gap. The melt's height is fixed by an assumed volume for each oxide, which the added thickness mostly repeats.", "note": "This is one small glass. Its step scatters from glass to glass by 0.6 to 1.2 V, depending on the layer, so only the mean of many is a prediction. A state's shares are as the DFT code divides it among the atoms, and another division would give other shares.", "zero_of_the_shifts": "The blank only adds HfO₂ to HfO₂, which should shift nothing, yet its vacuum step lies 0.26 ± 0.05 V from that of the stack with no layer, for an unknown cause. So the zero of these shifts is unsure by about that much, and those from the blank were mostly more negative than the measured ones.", "threshold_shift_of_all_cells_V": {"mean": -0.715, "standard_error": 0.075, "cells": 126, "mean_from_the_stack_with_no_layer": -0.449}, "r2SCAN": {"vacuum_step_hafnia_less_silica_eV": -0.46, "slab_gap_eV": 4.151, "highest_filled_state_shares": {"O": 0.96, "Si": 0.0, "Hf": 0.04, "Ga": 0.0, "Li": 0.0}, "lowest_empty_state_shares": {"O": 0.57, "Si": 0.07, "Hf": 0.16, "Ga": 0.17, "Li": 0.04}, "threshold_shift_V": -1.033, "largest_force_left_eV_per_angstrom": 0.113, "dopants": {"Ga": {"effective_coordination_number": 3.42, "oxygen_bond_angstrom": 1.831, "share_of_its_oxygens_on_Si": 0.43, "share_of_its_oxygens_on_Hf": 0.71}, "Li": {"effective_coordination_number": 3.17, "oxygen_bond_angstrom": 2.005, "share_of_its_oxygens_on_Si": 0.52, "share_of_its_oxygens_on_Hf": 0.76}}, "Si_O_Si_bridges": 41, "oxygens_on_one_Si": 14, "O_O_bonds": 0}, "HSE06_on_that_structure": {"vacuum_step_hafnia_less_silica_eV": -0.525, "slab_gap_eV": 5.224}, "structure_from_the_learned_potentials": {"cell_angstrom": [10.5, 10.5, 28.0], "elements": "O Si Si O O Si Si O O Si O O Si O O O O O Si O O O O O O O O O Si O O Si O O O Si Si O O O Si O O O Si O O Si O O Si Si Si O Si O O O O Si O O Si Si Si O Si Si O O O O Hf Hf O Hf Hf O O O Hf Hf O O O O O O O O O O Hf O O O Hf Hf Hf O O O O O O Hf O Hf O O O O O O O O O Hf Hf Hf O O O Hf O O O Hf O O Hf Hf Hf O O Hf O O Hf O O Hf O Hf O Ga O O Ga O O Li Li Li Li Li Li O", "tags": "10001011111010010011000010101010111011110000100001011100011010100010011012111211221212221212222112122111222112121122222121111112121121222211112211111111111111", "positions_angstrom": [[10.081, 0.088, 9.984], [2.773, 7.508, 6.164], [5.548, 6.995, 6.968], [3.584, 1.217, 7.909], [2.332, 1.167, 10.279], [3.217, 6.475, 8.675], [10.367, 4.848, 10.656], [3.592, 2.044, 12.371], [4.736, 0.192, 10.04], [4.669, 9.546, 11.229], [8.402, 2.494, 9.218], [2.497, 7.604, 7.764], [9.797, 8.145, 16.309], [8.548, 8.969, 6.006], [0.393, 4.509, 6.743], [3.242, 9.917, 11.981], [6.854, 7.806, 7.48], [10.115, 5.268, 9.106], [3.732, 1.34, 9.487], [7.178, 6.728, 10.16], [9.142, 8.653, 8.577], [6.147, 5.694, 6.207], [2.276, 0.732, 5.777], [8.913, 0.657, 7.544], [1.108, 3.966, 11.241], [10.33, 0.14, 5.399], [5.625, 10.204, 16.464], [8.212, 4.478, 7.45], [2.515, 0.874, 11.883], [4.796, 1.503, 5.627], [9.049, 4.106, 11.241], [2.027, 4.667, 6.697], [2.602, 6.522, 10.22], [1.146, 1.182, 12.661], [4.155, 2.895, 9.834], [0.05, 9.358, 8.997], [5.43, 3.889, 9.703], [5.844, 9.708, 12.308], [4.785, 8.026, 10.637], [1.56, 7.745, 12.545], [6.69, 4.342, 6.907], [7.545, 0.778, 5.283], [4.416, 7.71, 6.012], [2.776, 3.269, 6.287], [8.714, 0.068, 10.885], [5.593, 3.934, 8.05], [2.401, 5.958, 5.729], [9.656, 5.201, 7.558], [9.346, 6.672, 6.948], [8.492, 1.543, 11.659], [8.824, 0.057, 6.011], [4.034, 2.836, 13.762], [1.41, 7.347, 11.007], [0.972, 8.457, 9.946], [1.202, 10.078, 6.104], [2.55, 5.073, 8.185], [4.798, 6.534, 8.329], [0.059, 6.372, 11.228], [4.931, 5.26, 10.444], [6.364, 1.635, 6.04], [6.571, 3.31, 10.722], [6.475, 1.238, 7.622], [8.132, 2.874, 10.77], [3.366, 1.736, 6.394], [7.773, 1.135, 8.606], [0.888, 9.844, 7.695], [5.782, 6.689, 10.854], [8.456, 7.984, 7.272], [6.737, 3.186, 5.795], [5.964, 6.665, 12.505], [7.476, 0.115, 9.797], [1.851, 8.677, 5.511], [7.255, 8.516, 13.243], [4.584, 2.225, 22.291], [9.868, 6.602, 15.671], [8.06, 4.088, 18.585], [1.034, 10.403, 18.046], [2.833, 1.076, 22.715], [9.421, 2.484, 18.582], [0.416, 3.885, 16.569], [2.831, 10.142, 21.188], [6.337, 10.14, 21.186], [5.113, 1.853, 14.49], [4.584, 3.478, 20.709], [5.077, 3.627, 16.63], [6.336, 8.768, 22.656], [9.834, 8.767, 22.667], [8.095, 8.73, 20.705], [8.012, 1.193, 16.406], [2.832, 6.329, 22.716], [6.53, 10.326, 19.105], [4.584, 0.753, 20.9], [9.832, 4.887, 21.192], [8.084, 6.005, 20.896], [6.335, 1.076, 22.714], [2.808, 9.872, 18.922], [8.204, 0.893, 18.449], [4.584, 7.475, 22.288], [0.918, 3.153, 13.223], [1.076, 8.729, 20.705], [8.086, 3.48, 20.708], [1.642, 1.813, 18.065], [0.247, 5.043, 13.762], [4.481, 1.465, 17.884], [1.083, 0.756, 20.899], [2.83, 4.888, 21.194], [4.582, 6.002, 20.902], [0.858, 3.564, 18.472], [6.149, 4.867, 19.077], [6.335, 3.517, 22.662], [9.83, 10.329, 19.059], [8.086, 0.756, 20.896], [8.383, 8.723, 16.892], [0.471, 8.392, 17.412], [1.083, 3.478, 20.712], [2.83, 8.768, 22.656], [6.334, 6.327, 22.715], [8.086, 2.223, 22.29], [6.334, 4.889, 21.191], [4.615, 3.45, 18.507], [4.585, 8.728, 20.705], [4.684, 4.266, 13.404], [9.893, 2.491, 14.374], [5.873, 1.782, 16.387], [8.077, 4.702, 16.786], [7.743, 10.285, 14.111], [9.882, 4.97, 19.103], [8.085, 7.475, 22.287], [7.726, 4.438, 14.115], [9.83, 3.515, 22.666], [9.366, 4.523, 15.347], [9.338, 0.58, 14.999], [1.08, 7.476, 22.289], [2.821, 4.381, 18.896], [9.831, 6.324, 22.717], [9.834, 10.137, 21.19], [9.834, 1.072, 22.717], [1.081, 6.004, 20.901], [4.76, 9.88, 18.319], [5.379, 8.029, 17.803], [8.672, 7.088, 12.967], [10.437, 7.085, 13.64], [2.834, 3.518, 22.667], [1.083, 2.222, 22.294], [8.65, 9.256, 11.747], [6.242, 5.19, 13.575], [2.522, 3.03, 14.425], [6.797, 2.43, 18.322], [6.564, 8.499, 16.462], [6.542, 7.679, 14.879], [0.391, 0.47, 16.235], [6.239, 0.731, 13.354], [8.694, 7.407, 10.895], [0.624, 7.447, 19.165], [5.324, 6.658, 18.984], [2.927, 4.321, 10.672], [1.412, 2.227, 16.099], [10.073, 8.883, 14.819]]}, "structure_after_r2SCAN": {"cell_angstrom": [10.5, 10.5, 28.0], "elements": "O Si Si O O Si Si O O Si O O Si O O O O O Si O O O O O O O O O Si O O Si O O O Si Si O O O Si O O O Si O O Si O O Si Si Si O Si O O O O Si O O Si Si Si O Si Si O O O O Hf Hf O Hf Hf O O O Hf Hf O O O O O O O O O O Hf O O O Hf Hf Hf O O O O O O Hf O Hf O O O O O O O O O Hf Hf Hf O O O Hf O O O Hf O O Hf Hf Hf O O Hf O O Hf O O Hf O Hf O Ga O O Ga O O Li Li Li Li Li Li O", "tags": "10001011111010010011000010101010111011110000100001011100011010100010011012111211221212221212222112122111222112121122222121111112121121222211112211111111111111", "positions_angstrom": [[10.076, 0.074, 9.993], [2.773, 7.508, 6.164], [5.548, 6.995, 6.968], [3.584, 1.217, 7.909], [2.33, 1.167, 10.274], [3.217, 6.475, 8.675], [10.35, 4.852, 10.659], [3.6, 1.988, 12.402], [4.718, 0.149, 10.034], [4.626, 9.518, 11.237], [8.406, 2.494, 9.211], [2.497, 7.604, 7.764], [9.731, 8.131, 16.344], [8.548, 8.969, 6.006], [0.393, 4.509, 6.743], [3.187, 9.888, 11.959], [6.854, 7.806, 7.48], [10.115, 5.268, 9.106], [3.734, 1.32, 9.491], [7.15, 6.711, 10.193], [9.142, 8.653, 8.577], [6.147, 5.694, 6.207], [2.276, 0.732, 5.777], [8.913, 0.657, 7.544], [1.08, 3.969, 11.262], [10.33, 0.14, 5.399], [5.506, 10.188, 16.522], [8.212, 4.478, 7.45], [2.491, 0.867, 11.879], [4.796, 1.503, 5.627], [9.026, 4.119, 11.239], [2.027, 4.667, 6.697], [2.574, 6.509, 10.216], [1.114, 1.185, 12.632], [4.166, 2.868, 9.843], [0.05, 9.358, 8.997], [5.421, 3.881, 9.703], [5.782, 9.672, 12.34], [4.748, 7.999, 10.645], [1.53, 7.716, 12.559], [6.69, 4.342, 6.907], [7.545, 0.778, 5.283], [4.416, 7.71, 6.012], [2.776, 3.269, 6.287], [8.708, 0.068, 10.896], [5.593, 3.934, 8.05], [2.401, 5.958, 5.729], [9.656, 5.201, 7.558], [9.346, 6.672, 6.948], [8.511, 1.553, 11.65], [8.824, 0.057, 6.011], [3.966, 2.813, 13.797], [1.386, 7.335, 11.015], [0.966, 8.447, 9.944], [1.202, 10.078, 6.104], [2.55, 5.073, 8.185], [4.798, 6.534, 8.329], [0.023, 6.375, 11.232], [4.904, 5.245, 10.443], [6.364, 1.635, 6.04], [6.568, 3.306, 10.708], [6.475, 1.238, 7.622], [8.127, 2.875, 10.763], [3.366, 1.736, 6.394], [7.773, 1.135, 8.606], [0.888, 9.844, 7.695], [5.748, 6.671, 10.878], [8.456, 7.984, 7.272], [6.737, 3.186, 5.795], [5.912, 6.643, 12.526], [7.476, 0.123, 9.8], [1.851, 8.677, 5.511], [7.207, 8.502, 13.281], [4.477, 2.241, 22.374], [9.807, 6.587, 15.709], [7.958, 4.114, 18.663], [0.93, 10.39, 18.148], [2.726, 1.092, 22.799], [9.312, 2.507, 18.675], [0.33, 3.879, 16.645], [2.724, 10.158, 21.271], [6.23, 10.157, 21.27], [5.005, 1.832, 14.583], [4.477, 3.494, 20.793], [4.941, 3.599, 16.714], [6.229, 8.784, 22.74], [9.727, 8.783, 22.751], [7.988, 8.746, 20.788], [7.903, 1.17, 16.501], [2.725, 6.345, 22.8], [6.426, 10.331, 19.183], [4.477, 0.769, 20.984], [9.724, 4.903, 21.276], [7.976, 6.022, 20.98], [6.228, 1.092, 22.798], [2.711, 9.86, 18.997], [8.096, 0.918, 18.56], [4.476, 7.491, 22.371], [0.81, 3.124, 13.248], [0.969, 8.745, 20.788], [7.979, 3.496, 20.791], [1.515, 1.81, 18.164], [0.174, 5.022, 13.8], [4.392, 1.44, 17.991], [0.976, 0.772, 20.982], [2.723, 4.905, 21.278], [4.475, 6.019, 20.985], [0.757, 3.576, 18.562], [6.038, 4.869, 19.153], [6.228, 3.533, 22.746], [9.719, 10.342, 19.139], [7.979, 0.772, 20.979], [8.302, 8.724, 16.864], [0.369, 8.377, 17.484], [0.976, 3.494, 20.795], [2.722, 8.784, 22.739], [6.227, 6.344, 22.798], [7.979, 2.239, 22.373], [6.227, 4.906, 21.275], [4.504, 3.44, 18.597], [4.478, 8.744, 20.788], [4.643, 4.234, 13.444], [9.824, 2.443, 14.44], [5.765, 1.77, 16.492], [8.003, 4.683, 16.846], [7.662, 10.254, 14.167], [9.78, 4.99, 19.182], [7.978, 7.491, 22.371], [7.667, 4.452, 14.165], [9.722, 3.531, 22.749], [9.304, 4.523, 15.42], [9.23, 0.552, 15.113], [0.973, 7.492, 22.372], [2.718, 4.396, 18.987], [9.724, 6.34, 22.8], [9.727, 10.153, 21.273], [9.726, 1.088, 22.8], [0.974, 6.02, 20.984], [4.664, 9.861, 18.4], [5.302, 8.021, 17.854], [8.647, 7.093, 13.004], [10.41, 7.07, 13.677], [2.726, 3.534, 22.75], [0.976, 2.238, 22.377], [8.602, 9.266, 11.77], [6.174, 5.208, 13.651], [2.434, 3.018, 14.408], [6.69, 2.444, 18.402], [6.461, 8.501, 16.49], [6.463, 7.655, 14.905], [0.285, 0.446, 16.334], [6.088, 0.645, 13.49], [8.646, 7.408, 10.957], [0.512, 7.425, 19.246], [5.168, 6.627, 19.022], [2.918, 4.309, 10.717], [1.282, 2.215, 16.192], [10.039, 8.868, 14.864]]}, "run_times": ["melt and quench of 2 cells with the learned potential PET-MAD, 64 runs (158 atoms): 2,067 to 6,569 s each on 4 vCPUs (AMD EPYC, Intel Xeon).", "r²SCAN relaxation, 126 runs (158 atoms): 96 to 869 s each on 16 vCPUs (AMD EPYC, Intel Xeon).", "HSE06 single point, 4 runs (158 atoms): 362 to 880 s each on 16 vCPUs (AMD EPYC, Intel Xeon)."]}